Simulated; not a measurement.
{"formula": "Rb3TcO3", "space_group": "Cmcm", "property": "a calculation that gave no result", "of": {"calculation": "magnetocrystalline anisotropy", "settings": {"functional": "r2SCAN", "self-consistent": false}}, "method": {"name": "magnetocrystalline anisotropy, for the crystal as relaxed in r²SCAN", "program": "dft"}, "notes": ["The remaining notes are on the crystal's structure and ground state.", "r²SCAN can choose the wrong magnetic order, or give one to a crystal that really has none."], "caution": "The crystal's structure or ground state is in some doubt; see the notes after the results.", "structure": {"cell": {"a": 9.413, "b": 11.673, "c": 5.889}, "sites": [["Rb", "4c", 0, 0.1071, 0.25], ["Rb", "8g", 0.1995, 0.3879, 0.25], ["Tc", "4c", 0, 0.705, 0.25], ["O", "4c", 0, 0.8627, 0.25], ["O", "8g", 0.1714, 0.6307, 0.25]], "relaxed_in": "r²SCAN", "starting_structure": "a calculated one from the Alexandria database"}, "ground_state": {"method": "r²SCAN", "program": "dft", "energy_above_hull_meV_per_atom": 0, "magnetic_order": "antiferromagnetic"}, "notes_on_the_results": {"notes": ["The anisotropy is not settled, since second variation couldn't be solved, and self-consistent runs alone aren't made for an order of so low a symmetry. The finest k-mesh has 36 points, with a smearing of 0.05 eV.", "The remaining notes are on the crystal's structure and ground state.", "The crystal's relaxation began in space group P2_1/m with 14 atoms in the primitive cell, and ended within 0.03 Å of the higher symmetry of space group Cmcm.", "Without a U, the gap in r²SCAN of a compound with moments on an open d shell can be several times too narrow."]}, "run_times": {"this_calculation": ["r²SCAN single point with force-theorem magnetic anisotropy, stopped by an error (14 atoms, 36 k-points, spin-polarised): 84 s on 16 vCPUs (Intel Xeon).", "r²SCAN single point (14 atoms, 36 k-points, spin-polarised): 71 s on 4 vCPUs (Intel Xeon).", "pymatgen, Ewald sums of magnetic dipoles: 1 s on 4 vCPUs (AMD EPYC).", "Together these used 27 vCPU-minutes."]}}